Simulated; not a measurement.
{"series": "A molecule breaks one of a surface atom's bonds (the etchant: H₂O; the proton's relay: none; the surface: Si₀.₅Ge₀.₅(100)-(2×1), with one H on each dimer atom; the site: 6; the atom's end groups: (OH); the atom's bonds to the solid: 3; the kind of bond: one to the solid)", "what_changes": "the bond", "about": "These values are gathered from the members' own records, and the series may have further members that aren't given here. A pair of members is compared in the methods that have both. The methods disagree on it if two put it in opposite orders, each by more than any stated margin, and it's otherwise too close to tell if one is within that margin. Signs are counted likewise. A percentage is null where the mean size is within the margin. Agreement between methods doesn't show that they're right.", "quantities": [{"quantity": "the barrier from the lowest earlier minimum on the surface to the saddle, in eV", "methods_and_checks": ["Plane-wave PAW DFT on slabs in VASP 6.6.1, with no zero-point terms. A learned potential proposed the structures, r²SCAN+rVV10 converged them, and any other method is a single point on those. Where 17 saddles from the same search were set against experiments, mostly for small molecules on silicon and metals, r²SCAN+rVV10's energy from the gas was off by 0.38 eV on average (70% of their mean size), and too low in 16. Against seven measured activation energies of eliminations from silanes, halodisilanes and germanes in the gas, r²SCAN+rVV10 with zero-point terms was off by 0.18 eV on average (8%), and missed our mark on the changes between like reactions (0.28 eV off, or about 100% of their mean size). On those molecules ωB97M-V (7%) and CCSD(T) (5%) met our marks. The highest step of one atom's removal didn't predict the measured activation energies of eight whole etches of Si and SiO₂, and missed our mark. Three of those, all by halogens or their atoms, had a stage for which no path to a stable product was found, and the other five were off by 0.8 eV on average (about 80%). These checks, and any counts of repeated searches, are from calculations in our DFT code, another code. The quickest 26 of 28 steps that were searched afresh in both codes had the same sort of outcome, though in one a search found only a part of the path. Their r²SCAN+rVV10 barriers and other energies differed by a mean 0.018 eV (under 2%), and by at most 0.05 eV but for two reaction energies (0.13 and 0.28 eV), whose searches probably found different products. The other 2 weren't compared. RPBE has no dispersion term, so can put a state that dispersion binds, as it does a large adsorbed molecule, far too high. The methods' agreement is therefore also counted without it. A value “on a cluster” is a hybrid's on the slab, corrected to the named method on a cluster that is cut from it, and so isn't independent of that hybrid's."], "members": [{"member": "to *GeH (a dimer bond)", "note": "Its own record lists a doubt.", "r²SCAN+rVV10": 1.17, "HSE06-D3(BJ)": 1.23, "rev-vdW-DF2": 1.12, "RPBE": 1.36, "ωB97M-V on a cluster": 1.21}, {"member": "to *Si (a back bond)", "note": "Its own record lists a doubt.", "r²SCAN+rVV10": 1.56, "HSE06-D3(BJ)": 1.59, "rev-vdW-DF2": 1.51, "RPBE": 1.68, "ωB97M-V on a cluster": 1.61}], "agreement": {"margin": 0.03, "all methods but RPBE and ωB97M-V on a cluster": {"on_each_member's_sign": {"agree": 2, "disagree": 0}, "on_each_pair's_order": {"agree": 1, "disagree": 0}}, "all methods": {"on_each_member's_sign": {"agree": 2, "disagree": 0}, "on_each_pair's_order": {"agree": 1, "disagree": 0}}, "HSE06-D3(BJ) against r²SCAN+rVV10": {"on_each_member's_sign": {"agree": 2, "disagree": 0}, "on_each_pair's_order": {"agree": 1, "disagree": 0}, "mean_difference": 0.045, "mean_absolute_difference_as_percent_of_the_mean_size": 3.3, "mean_absolute_difference_in_changes_between_members_as_percent_of_their_mean_size": 7.7}, "rev-vdW-DF2 against r²SCAN+rVV10": {"on_each_member's_sign": {"agree": 2, "disagree": 0}, "on_each_pair's_order": {"agree": 1, "disagree": 0}, "mean_difference": -0.05, "mean_absolute_difference_as_percent_of_the_mean_size": 3.7, "mean_absolute_difference_in_changes_between_members_as_percent_of_their_mean_size": 0.0}, "RPBE against r²SCAN+rVV10": {"on_each_member's_sign": {"agree": 2, "disagree": 0}, "on_each_pair's_order": {"agree": 1, "disagree": 0}, "mean_difference": 0.155, "mean_absolute_difference_as_percent_of_the_mean_size": 11.4, "mean_absolute_difference_in_changes_between_members_as_percent_of_their_mean_size": 17.9}, "ωB97M-V on a cluster against r²SCAN+rVV10": {"on_each_member's_sign": {"agree": 2, "disagree": 0}, "on_each_pair's_order": {"agree": 1, "disagree": 0}, "mean_difference": 0.045, "mean_absolute_difference_as_percent_of_the_mean_size": 3.3, "mean_absolute_difference_in_changes_between_members_as_percent_of_their_mean_size": 2.6}}}, {"quantity": "the largest rise on the whole way from the reactants to the products, any desorption included, in eV", "methods_and_checks": ["Plane-wave PAW DFT on slabs in VASP 6.6.1, with no zero-point terms. A learned potential proposed the structures, r²SCAN+rVV10 converged them, and any other method is a single point on those. Where 17 saddles from the same search were set against experiments, mostly for small molecules on silicon and metals, r²SCAN+rVV10's energy from the gas was off by 0.38 eV on average (70% of their mean size), and too low in 16. Against seven measured activation energies of eliminations from silanes, halodisilanes and germanes in the gas, r²SCAN+rVV10 with zero-point terms was off by 0.18 eV on average (8%), and missed our mark on the changes between like reactions (0.28 eV off, or about 100% of their mean size). On those molecules ωB97M-V (7%) and CCSD(T) (5%) met our marks. The highest step of one atom's removal didn't predict the measured activation energies of eight whole etches of Si and SiO₂, and missed our mark. Three of those, all by halogens or their atoms, had a stage for which no path to a stable product was found, and the other five were off by 0.8 eV on average (about 80%). These checks, and any counts of repeated searches, are from calculations in our DFT code, another code. The quickest 26 of 28 steps that were searched afresh in both codes had the same sort of outcome, though in one a search found only a part of the path. Their r²SCAN+rVV10 barriers and other energies differed by a mean 0.018 eV (under 2%), and by at most 0.05 eV but for two reaction energies (0.13 and 0.28 eV), whose searches probably found different products. The other 2 weren't compared. RPBE has no dispersion term, so can put a state that dispersion binds, as it does a large adsorbed molecule, far too high. The methods' agreement is therefore also counted without it. A value “on a cluster” is a hybrid's on the slab, corrected to the named method on a cluster that is cut from it, and so isn't independent of that hybrid's."], "members": [{"member": "to *GeH (a dimer bond)", "note": "Its own record lists a doubt.", "r²SCAN+rVV10": 1.17, "HSE06-D3(BJ)": 1.23, "rev-vdW-DF2": 1.12, "RPBE": 1.36, "ωB97M-V on a cluster": 1.21}, {"member": "to *Si (a back bond)", "note": "Its own record lists a doubt.", "r²SCAN+rVV10": 1.56, "HSE06-D3(BJ)": 1.59, "rev-vdW-DF2": 1.51, "RPBE": 1.68, "ωB97M-V on a cluster": 1.61}], "agreement": {"margin": 0.03, "all methods but RPBE and ωB97M-V on a cluster": {"on_each_member's_sign": {"agree": 2, "disagree": 0}, "on_each_pair's_order": {"agree": 1, "disagree": 0}}, "all methods": {"on_each_member's_sign": {"agree": 2, "disagree": 0}, "on_each_pair's_order": {"agree": 1, "disagree": 0}}, "HSE06-D3(BJ) against r²SCAN+rVV10": {"on_each_member's_sign": {"agree": 2, "disagree": 0}, "on_each_pair's_order": {"agree": 1, "disagree": 0}, "mean_difference": 0.045, "mean_absolute_difference_as_percent_of_the_mean_size": 3.3, "mean_absolute_difference_in_changes_between_members_as_percent_of_their_mean_size": 7.7}, "rev-vdW-DF2 against r²SCAN+rVV10": {"on_each_member's_sign": {"agree": 2, "disagree": 0}, "on_each_pair's_order": {"agree": 1, "disagree": 0}, "mean_difference": -0.05, "mean_absolute_difference_as_percent_of_the_mean_size": 3.7, "mean_absolute_difference_in_changes_between_members_as_percent_of_their_mean_size": 0.0}, "RPBE against r²SCAN+rVV10": {"on_each_member's_sign": {"agree": 2, "disagree": 0}, "on_each_pair's_order": {"agree": 1, "disagree": 0}, "mean_difference": 0.155, "mean_absolute_difference_as_percent_of_the_mean_size": 11.4, "mean_absolute_difference_in_changes_between_members_as_percent_of_their_mean_size": 17.9}, "ωB97M-V on a cluster against r²SCAN+rVV10": {"on_each_member's_sign": {"agree": 2, "disagree": 0}, "on_each_pair's_order": {"agree": 1, "disagree": 0}, "mean_difference": 0.045, "mean_absolute_difference_as_percent_of_the_mean_size": 3.3, "mean_absolute_difference_in_changes_between_members_as_percent_of_their_mean_size": 2.6}}}, {"quantity": "the saddle's energy from the gas, in eV", "methods_and_checks": ["Plane-wave PAW DFT on slabs in VASP 6.6.1, with no zero-point terms. A learned potential proposed the structures, r²SCAN+rVV10 converged them, and any other method is a single point on those. Where 17 saddles from the same search were set against experiments, mostly for small molecules on silicon and metals, r²SCAN+rVV10's energy from the gas was off by 0.38 eV on average (70% of their mean size), and too low in 16. Against seven measured activation energies of eliminations from silanes, halodisilanes and germanes in the gas, r²SCAN+rVV10 with zero-point terms was off by 0.18 eV on average (8%), and missed our mark on the changes between like reactions (0.28 eV off, or about 100% of their mean size). On those molecules ωB97M-V (7%) and CCSD(T) (5%) met our marks. The highest step of one atom's removal didn't predict the measured activation energies of eight whole etches of Si and SiO₂, and missed our mark. Three of those, all by halogens or their atoms, had a stage for which no path to a stable product was found, and the other five were off by 0.8 eV on average (about 80%). These checks, and any counts of repeated searches, are from calculations in our DFT code, another code. The quickest 26 of 28 steps that were searched afresh in both codes had the same sort of outcome, though in one a search found only a part of the path. Their r²SCAN+rVV10 barriers and other energies differed by a mean 0.018 eV (under 2%), and by at most 0.05 eV but for two reaction energies (0.13 and 0.28 eV), whose searches probably found different products. The other 2 weren't compared. RPBE has no dispersion term, so can put a state that dispersion binds, as it does a large adsorbed molecule, far too high. The methods' agreement is therefore also counted without it. A value “on a cluster” is a hybrid's on the slab, corrected to the named method on a cluster that is cut from it, and so isn't independent of that hybrid's."], "members": [{"member": "to *GeH (a dimer bond)", "note": "Its own record lists a doubt.", "r²SCAN+rVV10": 0.66, "HSE06-D3(BJ)": 0.76, "rev-vdW-DF2": 0.66, "RPBE": 1.22, "ωB97M-V on a cluster": 0.76}, {"member": "to *Si (a back bond)", "note": "Its own record lists a doubt.", "r²SCAN+rVV10": 1.05, "HSE06-D3(BJ)": 1.12, "rev-vdW-DF2": 1.05, "RPBE": 1.54, "ωB97M-V on a cluster": 1.15}], "agreement": {"margin": 0.03, "all methods but RPBE and ωB97M-V on a cluster": {"on_each_member's_sign": {"agree": 2, "disagree": 0}, "on_each_pair's_order": {"agree": 1, "disagree": 0}}, "all methods": {"on_each_member's_sign": {"agree": 2, "disagree": 0}, "on_each_pair's_order": {"agree": 1, "disagree": 0}}, "HSE06-D3(BJ) against r²SCAN+rVV10": {"on_each_member's_sign": {"agree": 2, "disagree": 0}, "on_each_pair's_order": {"agree": 1, "disagree": 0}, "mean_difference": 0.085, "mean_absolute_difference_as_percent_of_the_mean_size": 9.9, "mean_absolute_difference_in_changes_between_members_as_percent_of_their_mean_size": 7.7}, "rev-vdW-DF2 against r²SCAN+rVV10": {"on_each_member's_sign": {"agree": 2, "disagree": 0}, "on_each_pair's_order": {"agree": 1, "disagree": 0}, "mean_difference": 0.0, "mean_absolute_difference_as_percent_of_the_mean_size": 0.0, "mean_absolute_difference_in_changes_between_members_as_percent_of_their_mean_size": 0.0}, "RPBE against r²SCAN+rVV10": {"on_each_member's_sign": {"agree": 2, "disagree": 0}, "on_each_pair's_order": {"agree": 1, "disagree": 0}, "mean_difference": 0.525, "mean_absolute_difference_as_percent_of_the_mean_size": 61.4, "mean_absolute_difference_in_changes_between_members_as_percent_of_their_mean_size": 17.9}, "ωB97M-V on a cluster against r²SCAN+rVV10": {"on_each_member's_sign": {"agree": 2, "disagree": 0}, "on_each_pair's_order": {"agree": 1, "disagree": 0}, "mean_difference": 0.1, "mean_absolute_difference_as_percent_of_the_mean_size": 11.7, "mean_absolute_difference_in_changes_between_members_as_percent_of_their_mean_size": 0.0}}}, {"quantity": "the adsorption energy, in eV", "methods_and_checks": ["Plane-wave PAW DFT on slabs in VASP 6.6.1, with no zero-point terms. A learned potential proposed the structures, r²SCAN+rVV10 converged them, and any other method is a single point on those. Where 17 saddles from the same search were set against experiments, mostly for small molecules on silicon and metals, r²SCAN+rVV10's energy from the gas was off by 0.38 eV on average (70% of their mean size), and too low in 16. Against seven measured activation energies of eliminations from silanes, halodisilanes and germanes in the gas, r²SCAN+rVV10 with zero-point terms was off by 0.18 eV on average (8%), and missed our mark on the changes between like reactions (0.28 eV off, or about 100% of their mean size). On those molecules ωB97M-V (7%) and CCSD(T) (5%) met our marks. The highest step of one atom's removal didn't predict the measured activation energies of eight whole etches of Si and SiO₂, and missed our mark. Three of those, all by halogens or their atoms, had a stage for which no path to a stable product was found, and the other five were off by 0.8 eV on average (about 80%). These checks, and any counts of repeated searches, are from calculations in our DFT code, another code. The quickest 26 of 28 steps that were searched afresh in both codes had the same sort of outcome, though in one a search found only a part of the path. Their r²SCAN+rVV10 barriers and other energies differed by a mean 0.018 eV (under 2%), and by at most 0.05 eV but for two reaction energies (0.13 and 0.28 eV), whose searches probably found different products. The other 2 weren't compared. RPBE has no dispersion term, so can put a state that dispersion binds, as it does a large adsorbed molecule, far too high. The methods' agreement is therefore also counted without it. A value “on a cluster” is a hybrid's on the slab, corrected to the named method on a cluster that is cut from it, and so isn't independent of that hybrid's."], "members": [{"member": "to *GeH (a dimer bond)", "note": "Its own record lists a doubt.", "r²SCAN+rVV10": -0.51, "HSE06-D3(BJ)": -0.48, "rev-vdW-DF2": -0.47, "RPBE": -0.14, "ωB97M-V on a cluster": -0.46}, {"member": "to *Si (a back bond)", "note": "Its own record lists a doubt.", "r²SCAN+rVV10": -0.51, "HSE06-D3(BJ)": -0.48, "rev-vdW-DF2": -0.47, "RPBE": -0.14, "ωB97M-V on a cluster": -0.45}], "agreement": {"margin": 0.03, "all methods but RPBE and ωB97M-V on a cluster": {"on_each_member's_sign": {"agree": 2, "disagree": 0}, "on_each_pair's_order": {"agree": 0, "disagree": 0, "too_close_to_tell": 1}}, "all methods": {"on_each_member's_sign": {"agree": 2, "disagree": 0}, "on_each_pair's_order": {"agree": 0, "disagree": 0, "too_close_to_tell": 1}}, "HSE06-D3(BJ) against r²SCAN+rVV10": {"on_each_member's_sign": {"agree": 2, "disagree": 0}, "on_each_pair's_order": {"agree": 0, "disagree": 0, "too_close_to_tell": 1}, "mean_difference": 0.03, "mean_absolute_difference_as_percent_of_the_mean_size": 5.9, "mean_absolute_difference_in_changes_between_members_as_percent_of_their_mean_size": null}, "rev-vdW-DF2 against r²SCAN+rVV10": {"on_each_member's_sign": {"agree": 2, "disagree": 0}, "on_each_pair's_order": {"agree": 0, "disagree": 0, "too_close_to_tell": 1}, "mean_difference": 0.04, "mean_absolute_difference_as_percent_of_the_mean_size": 7.8, "mean_absolute_difference_in_changes_between_members_as_percent_of_their_mean_size": null}, "RPBE against r²SCAN+rVV10": {"on_each_member's_sign": {"agree": 2, "disagree": 0}, "on_each_pair's_order": {"agree": 0, "disagree": 0, "too_close_to_tell": 1}, "mean_difference": 0.37, "mean_absolute_difference_as_percent_of_the_mean_size": 72.5, "mean_absolute_difference_in_changes_between_members_as_percent_of_their_mean_size": null}, "ωB97M-V on a cluster against r²SCAN+rVV10": {"on_each_member's_sign": {"agree": 2, "disagree": 0}, "on_each_pair's_order": {"agree": 0, "disagree": 0, "too_close_to_tell": 1}, "mean_difference": 0.055, "mean_absolute_difference_as_percent_of_the_mean_size": 10.8, "mean_absolute_difference_in_changes_between_members_as_percent_of_their_mean_size": null}}}, {"quantity": "the reaction energy, in eV", "methods_and_checks": ["Plane-wave PAW DFT on slabs in VASP 6.6.1, with no zero-point terms. A learned potential proposed the structures, r²SCAN+rVV10 converged them, and any other method is a single point on those. Where 17 saddles from the same search were set against experiments, mostly for small molecules on silicon and metals, r²SCAN+rVV10's energy from the gas was off by 0.38 eV on average (70% of their mean size), and too low in 16. Against seven measured activation energies of eliminations from silanes, halodisilanes and germanes in the gas, r²SCAN+rVV10 with zero-point terms was off by 0.18 eV on average (8%), and missed our mark on the changes between like reactions (0.28 eV off, or about 100% of their mean size). On those molecules ωB97M-V (7%) and CCSD(T) (5%) met our marks. The highest step of one atom's removal didn't predict the measured activation energies of eight whole etches of Si and SiO₂, and missed our mark. Three of those, all by halogens or their atoms, had a stage for which no path to a stable product was found, and the other five were off by 0.8 eV on average (about 80%). These checks, and any counts of repeated searches, are from calculations in our DFT code, another code. The quickest 26 of 28 steps that were searched afresh in both codes had the same sort of outcome, though in one a search found only a part of the path. Their r²SCAN+rVV10 barriers and other energies differed by a mean 0.018 eV (under 2%), and by at most 0.05 eV but for two reaction energies (0.13 and 0.28 eV), whose searches probably found different products. The other 2 weren't compared. RPBE has no dispersion term, so can put a state that dispersion binds, as it does a large adsorbed molecule, far too high. The methods' agreement is therefore also counted without it. A value “on a cluster” is a hybrid's on the slab, corrected to the named method on a cluster that is cut from it, and so isn't independent of that hybrid's."], "members": [{"member": "to *GeH (a dimer bond)", "note": "Its own record lists a doubt.", "r²SCAN+rVV10": -1.03, "HSE06-D3(BJ)": -0.89, "rev-vdW-DF2": -0.89, "RPBE": -0.35, "ωB97M-V on a cluster": -1.06}, {"member": "to *Si (a back bond)", "note": "Its own record lists a doubt.", "r²SCAN+rVV10": -0.5, "HSE06-D3(BJ)": -0.31, "rev-vdW-DF2": -0.39, "RPBE": 0.06, "ωB97M-V on a cluster": -0.52}], "agreement": {"margin": 0.03, "all methods but RPBE and ωB97M-V on a cluster": {"on_each_member's_sign": {"agree": 2, "disagree": 0}, "on_each_pair's_order": {"agree": 1, "disagree": 0}}, "all methods": {"on_each_member's_sign": {"agree": 1, "disagree": 1}, "on_each_pair's_order": {"agree": 1, "disagree": 0}}, "HSE06-D3(BJ) against r²SCAN+rVV10": {"on_each_member's_sign": {"agree": 2, "disagree": 0}, "on_each_pair's_order": {"agree": 1, "disagree": 0}, "mean_difference": 0.165, "mean_absolute_difference_as_percent_of_the_mean_size": 21.6, "mean_absolute_difference_in_changes_between_members_as_percent_of_their_mean_size": 9.4}, "rev-vdW-DF2 against r²SCAN+rVV10": {"on_each_member's_sign": {"agree": 2, "disagree": 0}, "on_each_pair's_order": {"agree": 1, "disagree": 0}, "mean_difference": 0.125, "mean_absolute_difference_as_percent_of_the_mean_size": 16.3, "mean_absolute_difference_in_changes_between_members_as_percent_of_their_mean_size": 5.7}, "RPBE against r²SCAN+rVV10": {"on_each_member's_sign": {"agree": 1, "disagree": 1}, "on_each_pair's_order": {"agree": 1, "disagree": 0}, "mean_difference": 0.62, "mean_absolute_difference_as_percent_of_the_mean_size": 81.0, "mean_absolute_difference_in_changes_between_members_as_percent_of_their_mean_size": 22.6}, "ωB97M-V on a cluster against r²SCAN+rVV10": {"on_each_member's_sign": {"agree": 2, "disagree": 0}, "on_each_pair's_order": {"agree": 1, "disagree": 0}, "mean_difference": -0.025, "mean_absolute_difference_as_percent_of_the_mean_size": 3.3, "mean_absolute_difference_in_changes_between_members_as_percent_of_their_mean_size": 1.9}}}]}